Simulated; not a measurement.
{"formula": "Rb2CeCl6", "space_group": "P-3m1", "property": "spin–orbit splittings at the band edges", "method": {"name": "r²SCAN with spin–orbit coupling", "program": "dft", "known_error": "In our tests on 11 semiconductors with no atom heavier than tellurium, r²SCAN's split-off energies were typically 5% under the measured ones (in Carrier and Wei, arXiv:cond-mat/0403409), while its gaps are usually too narrow, and its spin splittings have had only one test against measurement (Sakano et al., arXiv:1205.3005)."}, "notes": ["The bands, and so the gap, were made self-consistent with spin–orbit coupling, with no atom moved.", "The crystal has an inversion, which with time reversal keeps every level twofold, so no band's spins are split.", "The remaining notes are on the crystal's structure and ground state.", "The gap of a halide in r²SCAN+rVV10 is typically 25 to 35% too narrow, by our tests."], "values": {"r²SCAN_gap_without_the_coupling_eV": 1.79, "r²SCAN_gap_with_the_coupling_eV": 1.71, "valence_top_at": "Γ", "conduction_bottom_at": "M", "valence_spin_splitting_meV": 0, "valence_spin_splitting_coefficient_α_eV_Å": 0, "conduction_spin_splitting_meV": 0, "conduction_spin_splitting_coefficient_α_eV_Å": 0}, "structure": {"cell": {"a": 7.294, "c": 5.793}, "sites": [["Rb", "2d", "1/3", "2/3", 0.2586], ["Ce", "1a", 0, 0, 0], ["Cl", "6i", 0.1732, 0.8268, 0.7527]], "relaxed_in": "r²SCAN+rVV10", "starting_structure": "a calculated one, made by putting other elements into a structure from the Materials Project or the Crystallography Open Database and relaxing it with the learned potential PET-OMat"}, "ground_state": {"method": "r²SCAN+rVV10", "program": "dft", "energy_above_hull_meV_per_atom": 0, "magnetic_order": "none"}, "notes_on_the_results": {"notes": ["Without the coupling, neither edge is a threefold level that lies clear of the other bands, so no split-off energy is given."]}, "run_times": {"this_property": ["r²SCAN single point, 2 runs (9 atoms): 8 s (48 k-points) and 18 s (175 k-points) on 4 vCPUs (Intel Xeon).", "r²SCAN single point with band energies, 2 runs (9 atoms, 48 k-points): 17 s (bands at 30 k-points) and 22 s (bands at 55 k-points) on 4 vCPUs (Intel Xeon).", "r²SCAN+SOC single point with band energies (9 atoms, 48 k-points, with a search for the band edges over many further k-points): 16 s on 16 vCPUs (Intel Xeon).", "Together these used 8.6 vCPU-minutes."]}}